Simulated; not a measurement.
{"fragment": "H", "formula": "H", "covered_by": "Br*, 6 in the cell, or 5.3 a nm²", "face": "Mo(110)", "about": "Part of a network of reactions for the thermal atomic layer deposition of Mo on itself. The slab was cut from the crystal at rev-vdW-DF2's lattice (a = 3.149 Å), and is 6.7 Å thick, with its lowest 50% of atoms held. In rev-vdW-DF2's tests of this slab with Cl, CO and an adatom, a finer k-mesh than the energies' moved an energy of adsorption by up to 0.03 eV (1.5%), a wider cell (where the site was the same) by 0.02 eV (0.8%), and more held layers by 0.02 eV (0.9%), where the percentages are of those energies' mean size. ", "method": "Plane-wave PAW DFT in our DFT code. rev-vdW-DF2 made the structures and vibrations, from starts that learned potentials proposed, and r²SCAN+rVV10, optB88-vdW and RPBE are single points on those structures. optB88-vdW is close kin to rev-vdW-DF2, so their agreement shows little. RPBE has no dispersion, so it binds large fragments too weakly, to the slab and to each other. A star marks what is adsorbed. Energies are electronic, with no zero-point energy unless they say so. PET-MAD ran with D3 dispersion. The slab is Mo64, with its lowest 32 atoms held, in a cell of 1.12 nm² by 22.5 Å, with a dipole correction. Its k-mesh is 2×2 shifted for structures and 3×3 for energies, which are extrapolated from a Gaussian smearing of 0.2 eV. Each energy had a search for lower electronic states. rev-vdW-DF2's also tested for a magnet, and the other methods have spin only where it found one. In a bond or a structure the slab's atoms are marked (s) and the layer's (l), and z is from the slab's highest atom under the layer alone. Atoms count as bonded within 1.22 times the sum of their covalent radii plus 0.1 Å, and hollows of different stacking aren't told apart. Wavenumbers are with the slab held still, so by the reduced mass the stretch of a bond to one of its atoms is too low, by up to about half where that atom is much the lighter. The layer is held still too, so the stretch of a heavy atom's bond to one of its light atoms can be several times too low. The layer's copies are spectators, and whatever the equation names is added to them. Every structure has that same count, which stay whole on the slab but are arranged anew, and its energy is taken against the layer alone, as its own search arranged it, which needn't be the lowest way. What is added can squeeze the spectators into the rest of a small cell, which can cost more than on a wide face at this coverage. Only a metal atom that is added, bare or in a complex, may bond to spectators, and not if one of its ligands is their like. Any other bond to one counts as another species, and so as another step. Whether such a layer would form, or last at a process's temperature, isn't tested here.", "the_layer_alone_in_rev-vdW-DF2": {"copies_by_their_bonds": {"Br to 3 Mo": 6}}, "known_errors": ["Against 9 binding energies of H, O and small molecules on Ru, Rh and Ir, derived from measurements, the mean absolute error was 0.33 eV (29% of the mean size) in rev-vdW-DF2, 0.49 (43%) in r²SCAN+rVV10, 0.33 (29%) in optB88-vdW and 0.29 (25%) in RPBE. In rev-vdW-DF2, all of them were too strong. RPBE's error is mostly that of NH₃ and two alkanes, which it binds too weakly or not at all. In rev-vdW-DF2, 7 differences between them of over 0.2 eV (0.61 on average) were 25% off, and 100% had the right sign. So rev-vdW-DF2 missed our pass mark (0.2 eV and 25%, with differences under 50% off and 85% right in sign). Trends between faces are barely tested. No measured case had a halogen, a precursor or a large ligand, or was on Mo or a compound.", "That check is of clean faces. Among spectators only two values were checked, water's binding among O on Ru and CO's barrier to burning among O on Rh (with 0.44 of a layer, against the measured 0.5), and the mean absolute error was 0.18 eV (20% of the mean size) in rev-vdW-DF2, 0.33 (37%) in r²SCAN+rVV10, 0.18 (21%) in optB88-vdW and 0.27 (30%) in RPBE. These are too few for a pass.", "A lower arrangement may exist. A fragment that is no step's reactant has seldom had such a start.", "Of 161 random states and tops on covered faces, a search twice as long from another seed found one lower by over 0.1 eV for 29 (18%), by 1.12 eV at most, and only a higher one for 25. It found one for 1 of the 2 that had none.", "In 14 random cases with no spin in the narrower cells, VASP's r²SCAN+rVV10 gave the saddles' heights over their two ends within 0.008 eV of this program's on average (1.0% of their mean size), and 0.04 eV at worst."], "search": "The learned potential PET-MAD relaxed 72 starts, and then 32 changes to the lowest. Some were set aside, as it bonded to a spectator (4 starts). Another learned potential relaxed the lowest again. DFT relaxed 4 of the proposed structures.", "reaction": "0.5 H2(g) → H*", "its_energy_eV": {"covered": {"rev-vdW-DF2": -0.58, "r²SCAN+rVV10": -0.7, "optB88-vdW": -0.53, "RPBE": -0.44, "range": "0.26 eV, 46% of their mean size (0.17 eV without RPBE)", "signs": "agree"}, "clean": {"rev-vdW-DF2": -0.7, "r²SCAN+rVV10": -0.81, "optB88-vdW": -0.67, "RPBE": -0.58}}, "rise_from_the_clean_face_eV": {"rev-vdW-DF2": 0.12, "r²SCAN+rVV10": 0.11, "optB88-vdW": 0.14, "RPBE": 0.14, "range": "0.03 eV, 24% of their mean size (0.03 eV without RPBE)", "signs": "agree"}, "in_rev-vdW-DF2": {"bonded": "H to 3 Mo", "bonded_on_the_clean_face": "H to 3 Mo", "bonds_to_the_slab_Å": {"H1–Mo(s)": [1.88, 2.01, 2.03]}, "bader_charge_e": -0.41, "work_function_eV": {"the_layer_alone": 4.43, "with_it": 4.43}, "wavenumbers_cm-1": "769 820 1372", "to_the_nearest_spectators_Å": ["H1–Br(l) 2.99", "H1–Br(l) 3.01", "H1–Br(l) 3.30"], "structure_Å": "H1 0.00 0.00 1.05; Mo(s) -1.25 0.87 -0.05; Mo(s) -0.48 -1.66 -0.02; Mo(s) 1.39 0.99 -0.01; Br(l) 0.73 -2.71 2.08; Br(l) 2.82 0.25 2.08; Br(l) -2.69 1.63 2.06"}, "run_times": ["a search for a fragment's layers with the learned potential PET-MAD (78 atoms): 1,186 s on 16 vCPUs (AMD EPYC).", "anneals by molecular dynamics, and relaxations with a learned potential, and not DFT (70 atoms): 137 s on one shared H100.", "relaxations with a learned potential, and not DFT, 2 runs (70 to 71 atoms): 1 s each on one shared H100.", "rev-vdW-DF2 relaxation of a slab in our DFT code, 8 runs (70 to 71 atoms): 35 to 80 s each on 16 vCPUs (AMD EPYC).", "rev-vdW-DF2 single point on a slab in our DFT code, with a search for lower electronic states, 3 runs (70 to 71 atoms): 38 to 264 s each on 16 vCPUs (AMD EPYC).", "a search for a fragment's poses with the learned potential PET-MAD (65 atoms): 28 s on 16 vCPUs (AMD EPYC).", "a search for a fragment's poses among spectators with the learned potential PET-MAD (71 atoms): 191 s on 16 vCPUs (Intel Xeon).", "r²SCAN+rVV10 single point on a slab in our DFT code, with a search for lower electronic states, 2 runs (70 to 71 atoms): 92 to 155 s each on 16 vCPUs (AMD EPYC).", "optB88-vdW single point on a slab in our DFT code, with a search for lower electronic states, 2 runs (70 to 71 atoms): 28 to 93 s each on 16 vCPUs (AMD EPYC, Intel Xeon).", "RPBE single point on a slab in our DFT code, with a search for lower electronic states, 2 runs (70 to 71 atoms): 28 to 43 s each on 16 vCPUs (AMD EPYC, Intel Xeon).", "rev-vdW-DF2 force constants of an adsorbate by finite differences in our DFT code (71 atoms): 90 s on 16 vCPUs (AMD EPYC)."]}